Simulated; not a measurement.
{"formula": "Gd6Mg23C", "space_group": "Fm-3m", "property": "relaxed structure and formation energy", "method": {"name": "r²SCAN", "program": "dft", "known_error": "On alloys and other crystals with few anions or none in our tests, it missed measured formation enthalpies by 0.05 eV per atom and volumes by 1.5% on average. Its competing phases and elements may have used any of our builds. Put on one zero, their energies agreed within 0.13 meV per atom in nine of ten, but about one magnetic run in fifty ended in another state."}, "notes": ["The hull is built from a list of measured and predicted phases of these elements, in the same method. Most of those were relaxed by a learned potential and then loosely by DFT, which in a few left the potential's cell as it was.", "The states at the Fermi level are averaged over about 0.1 eV.", "A label such as Mg1 counts that element's sites, in the structure's order.", "Our list of phases has no other structure of this formula, so none was compared.", "r²SCAN can choose the wrong magnetic order in a metal."], "caution": "Some of these results are doubtful; see the notes after them.", "structure": {"cell": {"a": 14.257}, "sites": [["Gd", "24e", 0.3213, 0, 0], ["Mg", "4a", 0, 0, 0], ["Mg", "24d", 0, 0.25, 0.25], ["Mg", "32f", 0.12, 0.12, 0.12], ["Mg", "32f", 0.329, 0.329, 0.329], ["C", "4b", 0.5, 0.5, 0.5]], "relaxed_in": "r²SCAN", "before_relaxation": {"source": "a measured one from the Crystallography Open Database", "space_group": "Fm-3m", "cell": {"a": 14.32}, "sites": [["Gd", "24e", 0.3102, 0, 0], ["Mg", "4a", 0, 0, 0], ["Mg", "24d", 0, 0.25, 0.25], ["Mg", "32f", 0.1218, 0.1218, 0.1218], ["Mg", "32f", 0.3348, 0.3348, 0.3348], ["C", "4b", 0.5, 0.5, 0.5]]}}, "values": {"formation_energy_eV_per_atom": -0.108, "energy_above_hull_meV_per_atom": 0, "cohesive_energy_eV_per_atom": 2.48, "band_gap_eV": 0.0, "states_at_fermi_level_per_eV_per_atom": 0.49, "unenhanced_sommerfeld_coefficient_mJ_per_K2_per_mol_of_atoms": 1.17, "density_g_per_cm3": 3.47, "volume_Å3_per_atom": 24.15, "magnetic_order": "antiferromagnetic", "kind_of_order_is_decided_in_this_method": true, "net_moment_μB_per_formula_unit": 0.0, "dimensions_of_bonding": 3, "is_polar": false, "nearest_neighbours_Å": {"Gd–C": 2.55, "Mg–Mg": 2.91}, "neighbours": {"Gd": "1 C at 2.55 Å, 12 Mg (4 at 3.45, 4 at 3.71 and 4 at 3.75 Å) and 4 Gd at 3.60 Å", "Mg1": "8 Mg at 2.96 Å [cube]", "Mg2": "8 Mg (4 at 2.91 and 4 at 3.13 Å) and 4 Gd at 3.71 Å [icosahedron]", "Mg3": "10 Mg at 2.96 to 3.42 Å and 3 Gd at 3.75 Å", "Mg4": "9 Mg (3 at 2.91, 3 at 3.15 and 3 at 3.19 Å) and 3 Gd at 3.45 Å [icosahedron]", "C": "6 Gd at 2.55 Å [CGd₆ octahedron]"}, "lowest_mixture_of_other_formulas": [{"formula": "GdMg3", "space_group": "Pm-3m", "share_of_atoms": 0.693, "formation_energy_eV_per_atom": -0.118, "structure_is_by_analogy": true}, {"formula": "Mg", "share_of_atoms": 0.247}, {"formula": "Gd4C5", "space_group": "Pbam", "share_of_atoms": 0.06, "formation_energy_eV_per_atom": -0.376, "structure_is_by_analogy": true}], "energy_above_that_mixture_meV_per_atom": -3}, "measured": ["Measured at 298 K: a = 14.320 Å (Wrubl et al., Inorganic Chemistry, 2015; COD 4344471). The relaxed volume is 1.3% smaller. In the measured cell, the relaxed fractional coordinates put every atom within 0.16 Å of its measured place. One Gd atom's nearest C in the measured crystal lies at 2.72 Å, and in the relaxed one those two lie 2.55 Å apart. One Mg atom's 3 nearest Gd in the measured crystal lie at a mean of 3.66 Å, and in the relaxed one the same atoms lie at a mean of 3.75 Å. Either the calculation or the measurement may be at fault, since published coordinates are often much less sure than the cell.", "Measured: volume 24.47 Å³/atom (298 K, diffraction)."], "notes_on_the_results": {"notes": ["DFT reaches this structure both by itself and after a learned potential has taken the relaxation's first steps. No distortion of lower symmetry was looked for, except any that an order of spins or orbitals brings, so the crystal may be unstable against one.", "The formation energy is relative to ferromagnetic hcp Gd, hcp Mg and graphite.", "The GdMg₃ in the mixture lies 18 meV per atom below a measured form, which is in space group Fm-3m (COD 1523327).", "The relaxed crystal is itself among the listed phases, one from the Materials Project, and the Materials Project or the COD lists a sample in its space group.", "In its magnetic order, a distortion strains the crystal by up to 0.3%, which is averaged out in the structure that is given."]}, "run_times": {"relaxation_and_ground_state": ["The learned potential PET-OMat, first guess at the structure, which DFT may not use (30 atoms): 11 s on 4 vCPUs (AMD EPYC).", "r²SCAN single point, 2 runs (30 atoms, 16 k-points, spin-polarised): 31 s each on 4 vCPUs (AMD EPYC).", "r²SCAN single point, 15 runs (spin-polarised): from 17 s (30 atoms, 4×4×4 k-mesh, light settings) to 90 s (60 atoms, 64 k-points) on 16 vCPUs (AMD EPYC), summing to 8.6 min.", "r²SCAN relaxation, 3 runs (spin-polarised): from 25 s (30 atoms, 3×3×3 k-mesh, 4 steps) to 1.9 min (60 atoms, 36 k-points, 5 steps) on 16 vCPUs (AMD EPYC), summing to 2.8 min.", "r²SCAN single point with band energies (60 atoms, 64 k-points, bands at 42 k-points, spin-polarised): 3.0 min on 16 vCPUs (AMD EPYC).", "Together these used 3.9 vCPU-hours."]}}